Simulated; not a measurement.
{"formula": "NbRhIrCu", "space_group": "F-43m", "property": "plasma frequency and Fermi velocity", "method": {"name": "r²SCAN", "program": "The DFT code and BoltzTraP2 26.3.1", "known_error": "In our tests on 28 metals, its plasma frequencies missed the measured ones by 13% in the median and were mostly too high, most of all in the magnets Fe and FeSn, at 1.7 and 2.6 times the measured."}, "notes": ["BoltzTraP2 interpolated the bands from 120 irreducible k-points. The sums over the Fermi surface are at 300 K, without spin–orbit coupling. The plasma frequency is Drude's, unscreened. All electrons are taken to have one mean free path λ, which isn't calculated. Correlations that make electrons heavier are left out."], "structure": {"cell": {"a": 6.128}, "sites": [["Nb", "4a", 0, 0, 0], ["Rh", "4c", 0.25, 0.25, 0.25], ["Ir", "4d", 0.75, 0.75, 0.75], ["Cu", "4b", 0.5, 0.5, 0.5]], "relaxed_in": "r²SCAN", "starting_structure": "a calculated one from the Alexandria database"}, "values": {"plasma_frequency_eV": 2.81, "rms_fermi_velocity_1e5_m_per_s": 4.98, "resistivity_times_mean_free_path_1e-16_ohm_m2": 34.2}, "ground_state": {"method": "r²SCAN", "program": "dft", "energy_above_hull_meV_per_atom": 54, "magnetic_order": "none"}, "notes_on_the_results": {"notes": ["On their own k-mesh, these sums have 0.17 states per eV and atom at the Fermi level."]}, "run_times": {"this_property": ["r²SCAN single point with band energies, 3 runs (4 atoms, 9×9×9 k-mesh): from 5 s (bands at 56 k-points) to 12 s (bands at 120 k-points) on 4 vCPUs, summing to 24 s.", "BoltzTraP2, band interpolation and Boltzmann transport, 2 runs (4 atoms, 5 bands): 8 s (56 irreducible k-points) and 10 s (120 irreducible k-points) on 4 vCPUs (Intel Xeon).", "Together these used 2.8 vCPU-minutes."]}}